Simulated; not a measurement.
{"formula": "NpMn2Si2", "space_group": "I4/mmm", "property": "electric field gradients and quadrupole couplings", "method": {"name": "r²SCAN", "program": "dft", "known_error": "In our tests on 74 crystals, none a known magnet or with a U, 83 quadrupole couplings lay typically 10% from the measured ones, but small ones can be far off, and in four salts with nearly degenerate d orbitals Fe's Mössbauer splittings were mostly 1.6 to 3 times too large."}, "notes": ["The gradients are for atoms at rest. Vzz is the tensor's principal value of largest size. A coupling is the size of eQVzz/h, for the isotope's tabulated quadrupole moment Q (Stone, IAEA, INDC(NDS)-0833, 2021).", "Spin–orbit coupling is left out, which can move the gradients at and beside Np. In our tests it moved some heavy elements' by next to nothing, and Bi's in Bi₂Se₃ by over half.", "The gradients are those of the magnetic state, whose order, uneven filling of the orbitals or slight distortion can give a site a gradient or an asymmetry that the structure's symmetry forbids. Where it makes a site's atoms differ, the largest is given. An NQR line leaves out the hyperfine field of that order, which would split it.", "The remaining notes are on the crystal's structure and ground state.", "A partly filled 5f shell has several states in r²SCAN, and a calculation can end in one that is up to 0.1 eV per atom above the lowest, with another gap and another ranking of the magnetic orders. In our tests, r²SCAN's volumes for metals with moments on uranium, plutonium or americium ran from 6% too small to 15% too large.", "The ground state's moments on neptunium are the spins alone, without the orbital moments that spin–orbit coupling brings. The real moments on neptunium, and their order, may be quite different, and in many such metals they vanish.", "DFT can miss strong correlation in the 5f bands of neptunium, so the real states at the Fermi level may be quite different.", "r²SCAN can give a metal moments that are too large, or that the real one lacks, and can choose the wrong order.", "r²SCAN's large moments on Mn made several metals' volumes over 5% too large in our tests."], "caution": "Some of these results are doubtful; see the notes after them.", "structure": {"cell": {"a": 4.029, "c": 10.446}, "sites": [["Np", "2a", 0, 0, 0], ["Mn", "4d", 0, 0.5, 0.25], ["Si", "4e", 0, 0, 0.3867]], "relaxed_in": "r²SCAN", "starting_structure": "a calculated one from the Materials Project"}, "values": {"sites": {"Np": {"Vzz_1e21_V_per_m2": null}, "Mn": {"Vzz_1e21_V_per_m2": -1.64, "asymmetry": 0.5, "Vzz_axis": "at 30° to its shortest bond (to Si)", "isotope": "55Mn", "quadrupole_coupling_size_MHz": 13.1, "highest_NQR_line_MHz": 3.75}, "Si": {"Vzz_1e21_V_per_m2": 1.78, "asymmetry": 0.18}}}, "ground_state": {"method": "r²SCAN", "program": "dft", "energy_above_hull_meV_per_atom": 0, "magnetic_order": "antiferromagnetic"}, "notes_on_the_results": {"notes": ["In 10²¹ V/m², Vzz comes out as +8.92 (asymmetry 0.09) at Np. That isn't given as a value, since the f shell may be partly filled, and this calculation can't be relied on for which of its orbitals are filled.", "By Löwdin's projections, Mn's d orbitals hold 5.66 electrons, and dxy + dx²−y² − (dxz + dyz)/2 − dz² is −0.05, with z along the axis of Vzz. These counts move charge from anions to cations, so they compare only between sites with like neighbours, and to about 0.03 electron. A positive imbalance makes Vzz more positive, but uneven p orbitals, which aren't counted, often outweigh it.", "At Si, a coarser mesh of k-points may change the gradient by up to a quarter, or by 0.04 × 10²¹ V/m² where it is small.", "The remaining notes are on the crystal's structure and ground state.", "In its magnetic order, a distortion strains the crystal by up to 1.5% and shifts atoms by up to 0.04 Å, which is averaged out in the structure that is given."]}, "run_times": {"this_property": ["r²SCAN single point with electric field gradients, 2 runs (10 atoms, spin-polarised): 67 s (1,152 k-points) and 2.6 min (3,000 k-points) on 16 vCPUs (AMD EPYC).", "r²SCAN single point (10 atoms, 648 k-points, spin-polarised): 47 s on 16 vCPUs (AMD EPYC).", "Together these used 72 vCPU-minutes."]}}